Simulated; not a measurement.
{"formula": "Cs3RbV2Br9", "space_group": "C2/m", "property": "orbital make-up of the electronic states", "method": {"name": "r²SCAN+U+rVV10 (U = 1 eV on V), with Löwdin's projections of the states", "program": "our DFT code", "known_error": "In our tests on eleven compounds of Cr to Ni, VASP's U, which acts on other orbitals than our DFT code's, gave the d states 1 to 9 points more of the valence edge, in one made the lowest empty state another band's, and moved the d states' centre up by up to 0.4 eV and the anion's p down by up to 0.6 in the five where those were compared, while another choice of orbitals often changes a share by 10 to 60% of itself."}, "notes": ["Our DFT code projects the states on free atoms' orbitals, made orthogonal by Löwdin's method, and our own script averages over energy, so counts and shares are approximate.", "A shell's centre is the mean energy of the middle 80% of its filled states, over all its element's atoms, and its marks are the means around their 10% and 90% points. Its count includes its share of the bonds, so a formally empty shell has one too.", "Energies are from the valence-band top, and states are counted down to −17 eV. A shell may have gaps between its marks, so its centre is a mean and needn't be a level. Weight in a distant band can pull a mark far out, and the centre too.", "The U lowers the filled states of the shell that it acts on and raises the empty ones, so these figures depend on its size.", "The shares of the highest filled and the lowest empty state are means over any states that are degenerate with them. Those within 0.3 eV can differ, since a flatter band nearby can outweigh that state.", "The rest of the states lies in shells that aren't named, such as most elements' outer s, or in no orbital, as between the atoms. Most metals' empty p shells aren't projected on, so their neighbours' counts and shares take in part of that weight.", "The empty d shell of Cs isn't projected on, so the other atoms' shares take in part of that weight.", "These states are calculated without spin–orbit coupling, which would split Br 4p, Cs 5p and Rb 4p.", "The remaining notes are on the crystal's structure and ground state.", "In our tests on five chlorides and bromides, the gap in r²SCAN with a U was up to 1.5 eV too narrow.", "r²SCAN+U+rVV10 can choose the wrong magnetic order, or give one to a crystal that really has none.", "With a U, an order of the d orbitals can distort a crystal far more than it really does."], "caution": "The crystal's structure or ground state is in some doubt; see the notes after the results.", "structure": {"cell": {"a": 13.169, "b": 7.695, "c": 10.323, "beta": 90.4}, "sites": [["Cs", "2a", 0, 0, 0], ["Cs", "4i", 0.3321, 0, 0.2994], ["Rb", "2c", 0, 0, 0.5], ["V", "4i", 0.3354, 0, 0.8504], ["Br", "2b", 0, 0.5, 0], ["Br", "4e", 0.25, 0.25, 0], ["Br", "4i", 0.1765, 0, 0.7138], ["Br", "8j", 0.0871, 0.2641, 0.2886]], "relaxed_in": "r²SCAN+U+rVV10 (U = 1 eV on V)", "starting_structure": "a calculated one from the Alexandria database"}, "values": {"filled_shells": {"Cs 5p": {"electrons_per_atom": 6.0, "centre_eV": -7.77, "lower_mark_eV": -7.9, "upper_mark_eV": -7.5}, "Rb 4p": {"electrons_per_atom": 6.0, "centre_eV": -10.34, "lower_mark_eV": -10.4, "upper_mark_eV": -10.3}, "V 3d": {"electrons_per_atom": 3.5, "centre_eV": -1.7, "lower_mark_eV": -3.6, "upper_mark_eV": -0.2}, "Br 4p": {"electrons_per_atom": 5.6, "centre_eV": -2.43, "lower_mark_eV": -3.8, "upper_mark_eV": -1.3}}, "shares_within_0.3_eV_of_the_valence_band_top_percent": {"V 3d": 82, "Br 4p": 17, "the rest": 2}, "shares_within_0.3_eV_of_the_conduction_band_bottom_percent": {"V 3d": 81, "Br 4p": 17, "the rest": 1}, "shares_of_the_highest_filled_state_percent": {"V 3d": 80, "Br 4p": 19, "the rest": 1}, "shares_of_the_lowest_empty_state_percent": {"V 3d": 82, "Br 4p": 16, "the rest": 2}}, "ground_state": {"method": "r²SCAN+U+rVV10", "program": "our DFT code", "energy_above_hull_meV_per_atom": 73, "magnetic_order": "antiferromagnetic"}, "notes_on_the_results": {"notes": ["The highest energy at which Cs 5p holds most of the states is −7.41 eV, and the next band begins 2.25 eV above that. The highest energy at which Rb 4p holds most of the states is −10.31 eV, and the next band begins 2.30 eV above that.", "The remaining notes are on the crystal's structure and ground state.", "The crystal's relaxation began in space group P-3m1 with 15 atoms in the primitive cell, and didn't keep that symmetry.", "The electrons with a U may settle in several states, and this is the lowest that a search found in this cell."]}, "run_times": {"this_property": ["Our DFT code, r²SCAN+U+rVV10 single point with density of states (30 atoms, 5×5×5 k-mesh, 9×9×9 k-mesh for the density of states, spin-polarised): 11 min on 16 vCPUs (Intel Xeon)."]}}